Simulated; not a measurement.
{"formula": "Na2CaPuSe4", "space_group": "P2/m", "property": "effective masses", "method": {"name": "r²SCAN+rVV10 without spin–orbit coupling or phonons, as the bare bands' conductivity masses, averaged over each edge's carriers at 300 K", "program": "The DFT code and BoltzTraP2 26.3.1"}, "notes": ["A carrier's mass is the harmonic mean over directions.", "The distance to the next band is the least at one k-point, among the states within 0.1 eV of the edge.", "The moments are held in their order, which a real crystal may have lost at 300 K. Another order, even of nearly the same energy, can halve or double a heavy mass.", "Values are capped at 50 mₑ. A heavier mass is only rough, and the interpolation's noise can make it far too light.", "In reality an actinide's 5f bands are much changed by spin–orbit coupling and by correlation, which are left out, so the figures for any edge that is made of them are only a rough guide.", "The remaining notes are on the crystal's structure and ground state.", "A partly filled 5f shell has several states in r²SCAN, and a calculation can end in one that is up to 0.1 eV per atom above the lowest, with another gap and another ranking of the magnetic orders.", "r²SCAN puts the filled 5f levels of plutonium too high and the empty ones too low, so the real gap may be much wider than r²SCAN's.", "r²SCAN+rVV10 can choose the wrong magnetic order, or give one to a crystal that really has none."], "caution": "Some of these results are doubtful; see the notes after them.", "values": {"electron_mass_mₑ": 31, "electron_masses_by_direction_mₑ": {"along b": 22, "at 16° from a": 29, "at 16° from the normal to the ab plane": "over 50"}, "electron_density_of_states_mass_mₑ": 14, "effective_density_of_conduction_states_at_300_K_per_cm3": 1.4e+21, "distance_to_the_next_conduction_band_of_its_spin_eV": 0.02, "hole_mass_mₑ": 3.2, "hole_masses_by_direction_mₑ": {"along [10−1]": 1.8, "along [101]": 3.0, "along b": 17}, "hole_density_of_states_mass_mₑ": 3.4, "effective_density_of_valence_states_at_300_K_per_cm3": 1.6e+20, "distance_to_the_next_valence_band_of_its_spin_eV": 0.04}, "structure": {"cell": {"a": 7.179, "b": 4.196, "c": 7.215, "beta": 109.13}, "sites": [["Na", "1a", 0, 0, 0], ["Na", "1e", 0.5, 0.5, 0], ["Ca", "1f", 0, 0.5, 0.5], ["Pu", "1g", 0.5, 0, 0.5], ["Se", "2m", 0.2575, 0, 0.7337], ["Se", "2n", 0.2657, 0.5, 0.2678]], "relaxed_in": "r²SCAN+rVV10", "starting_structure": "a calculated one from the Alexandria database"}, "ground_state": {"method": "r²SCAN+rVV10", "program": "dft", "energy_above_hull_meV_per_atom": 12, "magnetic_order": "antiferromagnetic"}, "notes_on_the_results": {"notes": ["Electrons: 22.2 mₑ along b, 28.6 at 16° from a and 56 at 16° from the normal to the ab plane, with a harmonic mean of 30.7. Their density-of-states mass, with all bands and valleys, is 14.4 mₑ. At the edge's own wavevector, the next band of its spin lies 0.18 eV higher. Among the states within 0.1 eV of the edge, that vertical distance falls to about 0.02 eV.", "The gap of these bands, 0.75 eV, is well under HSE06's, 1.42, so their edges may be other states than the real ones, or have other shapes.", "The magnetic cell is twice as large as the crystal's primitive cell. That folds the bands, so the next band can be the same one, brought from another wavevector.", "The remaining notes are on the crystal's structure and ground state.", "The ground state's moments on plutonium are the spins alone, without the orbital moments that spin–orbit coupling brings. The real moments on plutonium, and their order, may be quite different, or they may vanish."], "on_the_method": {"known_error": "We have no test on magnets or on bands as narrow as its electrons' and holes', whose masses depend strongly on the functional, and whose real carriers often hop as small polarons."}}, "run_times": {"this_property": ["r²SCAN+rVV10 single point with band energies, 7 runs (16 atoms, 120 k-points, spin-polarised): from 61 s (bands at 16 k-points) to 3.4 min (bands at 263 k-points) on 16 vCPUs (Intel Xeon), summing to 16 min.", "BoltzTraP2, band interpolation and Boltzmann transport (16 atoms, 16 bands, 570 irreducible k-points): 19 s on 4 vCPUs (Intel Xeon).", "Together these used 4.2 vCPU-hours."]}}